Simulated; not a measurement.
{"material": "amorphous Ge₀.₆Sc₀.₄O₁.₈ on GaN", "family": "amorphous insulators on GaN and silicon carbide", "design": {"channel": "GaN", "host": "Ge", "guest": "Sc", "share": 0.4, "nitrogen": 0}, "what": "one periodic stack of amorphous Ge₀.₆Sc₀.₄O₁.₈ and GaN(0001), with two interfaces", "formula": "Ga120Sc16Ge24H18N120O81", "method": "Quenched from the melt with the learned potential PET-MAD, and partly relaxed in r²SCAN with the channel's inner planes held. The barriers use this stack's line-up, HSE06 edges for the channel, and dielectric-dependent PBE0 edges for the vibrating glass. The channel is two mirrored halves, whose backs are capped with hydrogen and face each other across a gap.", "check_against_measurements": {"summary": "Barriers for holes were compared with 18 photoemission values from three groups, mostly of simple oxides on GaN. A change of insulator within one group's values was 0.63 eV off, against 1.03 eV for predicting no change, but among the metal oxides alone it was hardly better than predicting no change. Barriers for electrons failed the same check (1.6 eV off, no better than no change), and oxynitrides, the interface's own dipole and the other properties are unchecked.", "properties": {"barrier for holes": {"bar": "missed, with an error in a change of 0.63 eV, where 0.5 was allowed and predicting no change gives 1.03", "least_change_taken_as_resolved": "0.65 eV"}}, "failed": {"barrier for electrons": "an error in a change of 1.63 eV, against a bar of 0.50 and 1.60 for predicting no change"}}, "known_limit": "Against 12 measured cases on GaN and SiC, ten of this method's conduction edges were within about 0.8 eV, as often high as low. MgO's was about 3 eV too low, and that of an oxide of Al and Ti 1.5 eV too high. So a change in the barrier for electrons between insulators was no better than predicting none.", "caveats": ["By our own rule, a cell is partly crystallised if its cations' strongest Bragg peak is over half a perfect crystal's. Glassy ones have 0.15 to 0.4 of it, and some lie between.", "The hybrid's gaps of these glasses can miss those of real films by about 2 eV either way. Silica's is 9.9 eV against a measured 8.9 (Afanas'ev and Stesmans, 2000), and MgO's barriers on GaN are 2.3 eV for holes and 0.1 for electrons, against a measured 1.2 and 2.8 (Supardan and colleagues, 2019)."], "quench_ps": 13.8, "partly_crystallised": false, "strongest_bragg_peak_of_the_cations": 0.28, "barriers_ev": {"electrons": 1.678, "holes": 1.275}, "r2scan_gap_at_one_k_point_ev": 2.257, "largest_force_left_ev_angstrom": 0.087, "structure_from_learned_potential": {"lattice_angstrom": [[9.567, 5.524, 0.0], [-9.567, 5.524, 0.0], [0.0, 0.0, 48.78]], "sites_fractional": [["Ga", 0.999, 0.4996, 0.5728], ["Ga", 0.1638, 0.8302, 0.5761], ["Ga", 0.9954, 0.9967, 0.575], ["Ga", 0.1672, 0.3329, 0.5719], ["Ga", 0.3334, 0.6656, 0.5747], ["Ga", 0.3324, 0.1657, 0.5748], ["Ga", 0.4977, 0.4987, 0.5746], ["Ga", 0.6616, 0.8279, 0.5762], ["Ga", 0.4948, 0.0005, 0.5771], ["Ga", 0.6613, 0.3329, 0.5735], ["Ga", 0.8352, 0.6664, 0.5755], ["Ga", 0.8323, 0.1661, 0.5742], ["N", 0.167, 0.666, 0.5616], ["N", 0.3294, 0.9971, 0.5624], ["N", 0.1635, 0.1614, 0.5616], ["N", 0.3325, 0.5002, 0.5608], ["N", 0.5006, 0.8374, 0.5627], ["N", 0.4966, 0.3331, 0.561], ["N", 0.6673, 0.6644, 0.5623], ["N", 0.828, 0.9966, 0.5625], ["N", 0.6639, 0.1641, 0.5628], ["N", 0.8297, 0.499, 0.5614], ["N", 0.9999, 0.8338, 0.5622], ["N", 0.9983, 0.332, 0.561], ["Ga", 0.1675, 0.6673, 0.5218], ["Ga", 0.333, 0.9994, 0.5223], ["Ga", 0.1664, 0.165, 0.5216], ["Ga", 0.3337, 0.5006, 0.5213], ["Ga", 0.5007, 0.8346, 0.5225], ["Ga", 0.4993, 0.3336, 0.5215], ["Ga", 0.6671, 0.6665, 0.5222], ["Ga", 0.8324, 0.999, 0.5222], ["Ga", 0.6657, 0.1655, 0.5222], ["Ga", 0.8325, 0.5003, 0.5216], ["Ga", 0.0005, 0.8335, 0.5221], ["Ga", 0.9995, 0.3332, 0.5212], ["N", 0.0, 0.5, 0.5088], ["N", 0.1667, 0.8333, 0.5088], ["N", 0.0, 0.0, 0.5088], ["N", 0.1667, 0.3333, 0.5088], ["N", 0.3333, 0.6667, 0.5088], ["N", 0.3333, 0.1667, 0.5088], ["N", 0.5, 0.5, 0.5088], ["N", 0.6667, 0.8333, 0.5088], ["N", 0.5, 0.0, 0.5088], ["N", 0.6667, 0.3333, 0.5088], ["N", 0.8333, 0.6667, 0.5088], ["N", 0.8333, 0.1667, 0.5088], ["Ga", 0.0, 0.5, 0.4687], ["Ga", 0.1667, 0.8333, 0.4687], ["Ga", 0.0, 0.0, 0.4687], ["Ga", 0.1667, 0.3333, 0.4687], ["Ga", 0.3333, 0.6667, 0.4687], ["Ga", 0.3333, 0.1667, 0.4687], ["Ga", 0.5, 0.5, 0.4687], ["Ga", 0.6667, 0.8333, 0.4687], ["Ga", 0.5, 0.0, 0.4687], ["Ga", 0.6667, 0.3333, 0.4687], ["Ga", 0.8333, 0.6667, 0.4687], ["Ga", 0.8333, 0.1667, 0.4687], ["N", 0.1667, 0.6667, 0.4556], ["N", 0.3333, 1.0, 0.4556], ["N", 0.1667, 0.1667, 0.4556], ["N", 0.3333, 0.5, 0.4556], ["N", 0.5, 0.8333, 0.4556], ["N", 0.5, 0.3333, 0.4556], ["N", 0.6667, 0.6667, 0.4556], ["N", 0.8333, 1.0, 0.4556], ["N", 0.6667, 0.1667, 0.4556], ["N", 0.8333, 0.5, 0.4556], ["N", 0.0, 0.8333, 0.4556], ["N", 1.0, 0.3333, 0.4556], ["Ga", 0.1667, 0.6667, 0.4155], ["Ga", 0.3333, 1.0, 0.4155], ["Ga", 0.1667, 0.1667, 0.4155], ["Ga", 0.3333, 0.5, 0.4155], ["Ga", 0.5, 0.8333, 0.4155], ["Ga", 0.5, 0.3333, 0.4155], ["Ga", 0.6667, 0.6667, 0.4155], ["Ga", 0.8333, 1.0, 0.4155], ["Ga", 0.6667, 0.1667, 0.4155], ["Ga", 0.8333, 0.5, 0.4155], ["Ga", 0.0, 0.8333, 0.4155], ["Ga", 1.0, 0.3333, 0.4155], ["N", 0.0, 0.5, 0.4023], ["N", 0.1667, 0.8333, 0.4023], ["N", 0.0, 0.0, 0.4023], ["N", 0.1667, 0.3333, 0.4023], ["N", 0.3333, 0.6667, 0.4023], ["N", 0.3333, 0.1667, 0.4023], ["N", 0.5, 0.5, 0.4023], ["N", 0.6667, 0.8333, 0.4023], ["N", 0.5, 0.0, 0.4023], ["N", 0.6667, 0.3333, 0.4023], ["N", 0.8333, 0.6667, 0.4023], ["N", 0.8333, 0.1667, 0.4023], ["Ga", 0.0, 0.5, 0.3622], ["Ga", 0.1667, 0.8333, 0.3622], ["Ga", 0.0, 0.0, 0.3622], ["Ga", 0.1667, 0.3333, 0.3622], ["Ga", 0.3333, 0.6667, 0.3622], ["Ga", 0.3333, 0.1667, 0.3622], ["Ga", 0.5, 0.5, 0.3622], ["Ga", 0.6667, 0.8333, 0.3622], ["Ga", 0.5, 0.0, 0.3622], ["Ga", 0.6667, 0.3333, 0.3622], ["Ga", 0.8333, 0.6667, 0.3622], ["Ga", 0.8333, 0.1667, 0.3622], ["N", 0.1667, 0.6667, 0.3491], ["N", 0.3333, 1.0, 0.3491], ["N", 0.1667, 0.1667, 0.3491], ["N", 0.3333, 0.5, 0.3491], ["N", 0.5, 0.8333, 0.3491], ["N", 0.5, 0.3333, 0.3491], ["N", 0.6667, 0.6667, 0.3491], ["N", 0.8333, 1.0, 0.3491], ["N", 0.6667, 0.1667, 0.3491], ["N", 0.8333, 0.5, 0.3491], ["N", 0.0, 0.8333, 0.3491], ["N", 1.0, 0.3333, 0.3491], ["H", 0.3333, 1.0, 0.3282], ["H", 0.1667, 0.1667, 0.3282], ["H", 0.3333, 0.5, 0.3282], ["H", 0.5, 0.8333, 0.3282], ["H", 0.6667, 0.6667, 0.3282], ["H", 0.6667, 0.1667, 0.3282], ["H", 0.8333, 0.5, 0.3282], ["H", 0.0, 0.8333, 0.3282], ["H", 1.0, 0.3333, 0.3282], ["Ga", 0.0009, 0.4998, 0.0004], ["Ga", 0.1643, 0.8309, 0.9991], ["Ga", 0.0017, 0.9994, 0.0004], ["Ga", 0.1681, 0.339, 0.9987], ["Ga", 0.3386, 0.671, 0.9994], ["Ga", 0.3284, 0.1659, 0.0015], ["Ga", 0.5012, 0.4991, 0.0015], ["Ga", 0.6694, 0.8312, 0.0029], ["Ga", 0.5034, 0.9985, 0.9988], ["Ga", 0.6585, 0.3245, 1.0], ["Ga", 0.8367, 0.6662, 0.0006], ["Ga", 0.8352, 0.1689, 0.9984], ["N", 0.1697, 0.6677, 0.0129], ["N", 0.3339, 0.9993, 0.0114], ["N", 0.164, 0.17, 0.0132], ["N", 0.3361, 0.5036, 0.0127], ["N", 0.5022, 0.8342, 0.014], ["N", 0.4961, 0.3299, 0.0141], ["N", 0.6694, 0.6633, 0.0143], ["N", 0.8364, 0.0023, 0.0126], ["N", 0.6667, 0.1642, 0.0132], ["N", 0.8287, 0.4937, 0.0121], ["N", 0.0013, 0.833, 0.0138], ["N", 0.0014, 0.3341, 0.0129], ["Ga", 0.1675, 0.667, 0.0529], ["Ga", 0.3337, 0.9995, 0.0525], ["Ga", 0.166, 0.1677, 0.0532], ["Ga", 0.3335, 0.5008, 0.0529], ["Ga", 0.4997, 0.8335, 0.0535], ["Ga", 0.4998, 0.3329, 0.0537], ["Ga", 0.6673, 0.6659, 0.0538], ["Ga", 0.8343, 0.0013, 0.053], ["Ga", 0.6668, 0.166, 0.0529], ["Ga", 0.8325, 0.4987, 0.0528], ["Ga", 0.0005, 0.8334, 0.0534], ["Ga", 0.0002, 0.3331, 0.0528], ["N", 0.0, 0.5, 0.0664], ["N", 0.1667, 0.8333, 0.0664], ["N", 0.0, 0.0, 0.0664], ["N", 0.1667, 0.3333, 0.0664], ["N", 0.3333, 0.6667, 0.0664], ["N", 0.3333, 0.1667, 0.0664], ["N", 0.5, 0.5, 0.0664], ["N", 0.6667, 0.8333, 0.0664], ["N", 0.5, 0.0, 0.0664], ["N", 0.6667, 0.3333, 0.0664], ["N", 0.8333, 0.6667, 0.0664], ["N", 0.8333, 0.1667, 0.0664], ["Ga", 0.0, 0.5, 0.1065], ["Ga", 0.1667, 0.8333, 0.1065], ["Ga", 0.0, 0.0, 0.1065], ["Ga", 0.1667, 0.3333, 0.1065], ["Ga", 0.3333, 0.6667, 0.1065], ["Ga", 0.3333, 0.1667, 0.1065], ["Ga", 0.5, 0.5, 0.1065], ["Ga", 0.6667, 0.8333, 0.1065], ["Ga", 0.5, 0.0, 0.1065], ["Ga", 0.6667, 0.3333, 0.1065], ["Ga", 0.8333, 0.6667, 0.1065], ["Ga", 0.8333, 0.1667, 0.1065], ["N", 0.1667, 0.6667, 0.1196], ["N", 0.3333, 1.0, 0.1196], ["N", 0.1667, 0.1667, 0.1196], ["N", 0.3333, 0.5, 0.1196], ["N", 0.5, 0.8333, 0.1196], ["N", 0.5, 0.3333, 0.1196], ["N", 0.6667, 0.6667, 0.1196], ["N", 0.8333, 1.0, 0.1196], ["N", 0.6667, 0.1667, 0.1196], ["N", 0.8333, 0.5, 0.1196], ["N", 0.0, 0.8333, 0.1196], ["N", 1.0, 0.3333, 0.1196], ["Ga", 0.1667, 0.6667, 0.1597], ["Ga", 0.3333, 1.0, 0.1597], ["Ga", 0.1667, 0.1667, 0.1597], ["Ga", 0.3333, 0.5, 0.1597], ["Ga", 0.5, 0.8333, 0.1597], ["Ga", 0.5, 0.3333, 0.1597], ["Ga", 0.6667, 0.6667, 0.1597], ["Ga", 0.8333, 1.0, 0.1597], ["Ga", 0.6667, 0.1667, 0.1597], ["Ga", 0.8333, 0.5, 0.1597], ["Ga", 0.0, 0.8333, 0.1597], ["Ga", 1.0, 0.3333, 0.1597], ["N", 0.0, 0.5, 0.1728], ["N", 0.1667, 0.8333, 0.1728], ["N", 0.0, 0.0, 0.1728], ["N", 0.1667, 0.3333, 0.1728], ["N", 0.3333, 0.6667, 0.1728], ["N", 0.3333, 0.1667, 0.1728], ["N", 0.5, 0.5, 0.1728], ["N", 0.6667, 0.8333, 0.1728], ["N", 0.5, 0.0, 0.1728], ["N", 0.6667, 0.3333, 0.1728], ["N", 0.8333, 0.6667, 0.1728], ["N", 0.8333, 0.1667, 0.1728], ["Ga", 0.0, 0.5, 0.213], ["Ga", 0.1667, 0.8333, 0.213], ["Ga", 0.0, 0.0, 0.213], ["Ga", 0.1667, 0.3333, 0.213], ["Ga", 0.3333, 0.6667, 0.213], ["Ga", 0.3333, 0.1667, 0.213], ["Ga", 0.5, 0.5, 0.213], ["Ga", 0.6667, 0.8333, 0.213], ["Ga", 0.5, 0.0, 0.213], ["Ga", 0.6667, 0.3333, 0.213], ["Ga", 0.8333, 0.6667, 0.213], ["Ga", 0.8333, 0.1667, 0.213], ["N", 0.1667, 0.6667, 0.2261], ["N", 0.3333, 1.0, 0.2261], ["N", 0.1667, 0.1667, 0.2261], ["N", 0.3333, 0.5, 0.2261], ["N", 0.5, 0.8333, 0.2261], ["N", 0.5, 0.3333, 0.2261], ["N", 0.6667, 0.6667, 0.2261], ["N", 0.8333, 1.0, 0.2261], ["N", 0.6667, 0.1667, 0.2261], ["N", 0.8333, 0.5, 0.2261], ["N", 0.0, 0.8333, 0.2261], ["N", 1.0, 0.3333, 0.2261], ["H", 0.3333, 1.0, 0.247], ["H", 0.1667, 0.1667, 0.247], ["H", 0.3333, 0.5, 0.247], ["H", 0.5, 0.8333, 0.247], ["H", 0.6667, 0.6667, 0.247], ["H", 0.6667, 0.1667, 0.247], ["H", 0.8333, 0.5, 0.247], ["H", 0.0, 0.8333, 0.247], ["H", 1.0, 0.3333, 0.247], ["Ge", 0.7434, 0.9819, 0.7202], ["Sc", 0.4399, 0.1575, 0.6954], ["O", 0.3547, 0.2235, 0.7272], ["O", 0.6414, 0.4504, 0.8104], ["O", 0.6468, 0.3146, 0.6113], ["O", 0.3127, 0.1982, 0.9631], ["O", 0.524, 0.4848, 0.9639], ["O", 0.0761, 0.7153, 0.7015], ["O", 0.728, 0.1161, 0.8394], ["O", 0.9377, 0.8439, 0.6709], ["O", 0.0308, 0.5338, 0.9635], ["Ge", 0.9577, 0.0891, 0.7702], ["O", 0.1266, 0.1157, 0.7621], ["Sc", 0.9287, 0.5559, 0.7408], ["O", 0.8643, 0.5321, 0.6554], ["O", 0.3978, 0.2162, 0.9173], ["Sc", 0.6838, 0.6541, 0.9384], ["O", 0.8635, 0.19, 0.6132], ["O", 0.6394, 0.644, 0.6578], ["O", 0.0932, 0.1861, 0.9208], ["O", 0.8134, 0.6271, 0.7125], ["O", 0.6562, 0.7986, 0.9658], ["Ge", 0.2624, 0.8299, 0.7019], ["O", 0.64, 0.1928, 0.656], ["O", 0.5295, 0.9844, 0.9613], ["Sc", 0.2076, 0.703, 0.9365], ["O", 0.851, 0.6776, 0.9627], ["Ge", 0.5388, 0.3029, 0.8941], ["Sc", 0.067, 0.5111, 0.6843], ["O", 0.2967, 0.6905, 0.7028], ["Sc", 0.7674, 0.2486, 0.6932], ["Sc", 0.3261, 0.335, 0.6377], ["Ge", 0.4067, 0.631, 0.8973], ["O", 0.6799, 0.0297, 0.786], ["O", 0.0976, 0.2024, 0.6555], ["Sc", 0.72, 0.1892, 0.7642], ["O", 0.3064, 0.4433, 0.7503], ["O", 0.6567, 0.8217, 0.8233], ["Ge", 0.9431, 0.4871, 0.9318], ["Sc", 0.8421, 0.9993, 0.9053], ["O", 0.3577, 0.1878, 0.6122], ["O", 0.0078, 0.6642, 0.9203], ["O", 0.5188, 0.3573, 0.8622], ["O", 0.3081, 0.4506, 0.9054], ["O", 0.0848, 0.4704, 0.9171], ["O", 0.1436, 0.6567, 0.6531], ["Ge", 0.1689, 0.098, 0.9393], ["O", 0.024, 0.8776, 0.7328], ["O", 0.6798, 0.1008, 0.7254], ["O", 0.863, 0.0997, 0.6937], ["O", 0.662, 0.9664, 0.9223], ["Sc", 0.1199, 0.4169, 0.745], ["O", 0.5389, 0.698, 0.9225], ["Ge", 0.006, 0.6459, 0.6308], ["O", 0.156, 0.7994, 0.6135], ["Sc", 0.4645, 0.664, 0.6902], ["Sc", 0.668, 0.5083, 0.6849], ["O", 0.4843, 0.7771, 0.6558], ["O", 0.4982, 0.499, 0.7053], ["O", 0.3529, 0.9434, 0.6741], ["Sc", 0.8111, 0.7932, 0.6386], ["O", 0.8763, 0.6907, 0.6135], ["O", 0.4907, 0.6485, 0.8661], ["O", 0.9141, 0.4169, 0.7135], ["Ge", 0.6265, 0.375, 0.7784], ["O", 0.8554, 0.8195, 0.922], ["O", 0.3622, 0.68, 0.6116], ["O", 0.1283, 0.3688, 0.7031], ["O", 0.4659, 0.012, 0.6158], ["O", 0.9333, 0.3295, 0.6647], ["O", 0.1612, 0.3058, 0.6095], ["O", 0.6244, 0.823, 0.7081], ["O", 0.8376, 0.1916, 0.9617], ["O", 0.4344, 0.249, 0.6592], ["O", 0.8384, 0.9641, 0.7467], ["O", 0.6538, 0.7877, 0.6135], ["Ge", 0.5031, 0.1811, 0.6314], ["O", 0.5692, 0.4642, 0.7577], ["Ge", 0.1618, 0.37, 0.9274], ["O", 0.3643, 0.7118, 0.9611], ["O", 0.198, 0.3822, 0.962], ["Ge", 0.6663, 0.7464, 0.8545], ["Ge", 0.1748, 0.0552, 0.7325], ["O", 0.1211, 0.0998, 0.7014], ["Ge", 0.4911, 0.3284, 0.9468], ["O", 0.9188, 0.0476, 0.805], ["Ge", 0.0057, 0.1717, 0.6244], ["Ge", 0.4249, 0.4055, 0.7361], ["Ge", 0.7444, 0.0017, 0.8159], ["Ge", 0.4903, 0.6487, 0.6325], ["O", 0.5927, 0.2662, 0.9635], ["O", 0.5975, 0.1802, 0.8901], ["O", 0.363, 0.5091, 0.6566], ["Sc", 0.8199, 0.3416, 0.6349], ["O", 0.6278, 0.3178, 0.7017], ["O", 0.9527, 0.2425, 0.7618], ["O", 0.3306, 0.7319, 0.9048], ["O", 0.7845, 0.3617, 0.9229], ["O", 0.1504, 0.8226, 0.9612], ["O", 0.1356, 0.9551, 0.9192], ["Sc", 0.338, 0.8176, 0.6389], ["Ge", 0.5429, 0.8371, 0.9463], ["Ge", 0.7495, 0.218, 0.8686], ["O", 0.7778, 0.8934, 0.873], ["O", 0.7975, 0.4154, 0.7677], ["Ge", 0.9577, 0.7859, 0.7022], ["O", 0.9656, 0.0025, 0.6137], ["O", 0.9744, 0.4965, 0.6101], ["Sc", 0.6915, 0.1592, 0.9365], ["O", 0.4726, 0.4958, 0.6121], ["O", 0.2939, 0.9809, 0.7226], ["O", 0.7381, 0.6337, 0.8534], ["O", 0.5502, 0.1977, 0.7744], ["O", 0.0306, 0.9894, 0.963], ["Ge", 0.0479, 0.1986, 0.6903], ["O", 0.8459, 0.1835, 0.8924], ["Ge", 0.9969, 0.8093, 0.9398], ["O", 0.7859, 0.3867, 0.8554], ["O", 0.6065, 0.4497, 0.9181], ["O", 0.1015, 0.5765, 0.7525], ["Ge", 0.6797, 0.4584, 0.8447]]}, "structure_after_r2scan": {"lattice_angstrom": [[9.567, 5.524, 0.0], [-9.567, 5.524, 0.0], [0.0, 0.0, 48.78]], "sites_fractional": [["Ga", 0.0006, 0.4992, 0.5728], ["Ga", 0.1656, 0.8314, 0.5756], ["Ga", 0.9963, 0.9971, 0.5748], ["Ga", 0.1682, 0.3336, 0.5718], ["Ga", 0.3343, 0.6673, 0.5755], ["Ga", 0.3333, 0.1673, 0.5753], ["Ga", 0.498, 0.4999, 0.5754], ["Ga", 0.6619, 0.829, 0.5768], ["Ga", 0.496, 0.003, 0.5777], ["Ga", 0.6632, 0.335, 0.574], ["Ga", 0.8368, 0.6661, 0.5758], ["Ga", 0.8323, 0.1664, 0.5742], ["N", 0.1681, 0.6665, 0.5615], ["N", 0.3312, 0.9993, 0.5625], ["N", 0.1647, 0.1621, 0.5615], ["N", 0.3334, 0.5019, 0.5612], ["N", 0.5013, 0.839, 0.5631], ["N", 0.4979, 0.3348, 0.5613], ["N", 0.6685, 0.6654, 0.5628], ["N", 0.8285, 0.9971, 0.5625], ["N", 0.6648, 0.1659, 0.5629], ["N", 0.8317, 0.4996, 0.5615], ["N", 0.0003, 0.8338, 0.5622], ["N", 0.9988, 0.3315, 0.5609], ["Ga", 0.1678, 0.6672, 0.5219], ["Ga", 0.3333, 0.9998, 0.5225], ["Ga", 0.1667, 0.1652, 0.5217], ["Ga", 0.3341, 0.5012, 0.5216], ["Ga", 0.5007, 0.835, 0.5228], ["Ga", 0.4995, 0.3339, 0.5218], ["Ga", 0.6672, 0.6665, 0.5226], ["Ga", 0.8321, 0.999, 0.5222], ["Ga", 0.6657, 0.1657, 0.5223], ["Ga", 0.8326, 0.5004, 0.5217], ["Ga", 0.0003, 0.8334, 0.5221], ["Ga", 0.9996, 0.3331, 0.5212], ["N", 0.0, 0.5, 0.5088], ["N", 0.1667, 0.8333, 0.5088], ["N", 0.0, 0.0, 0.5088], ["N", 0.1667, 0.3333, 0.5088], ["N", 0.3333, 0.6667, 0.5088], ["N", 0.3333, 0.1667, 0.5088], ["N", 0.5, 0.5, 0.5088], ["N", 0.6667, 0.8333, 0.5088], ["N", 0.5, 0.0, 0.5088], ["N", 0.6667, 0.3333, 0.5088], ["N", 0.8333, 0.6667, 0.5088], ["N", 0.8333, 0.1667, 0.5088], ["Ga", 0.0, 0.5, 0.4687], ["Ga", 0.1667, 0.8333, 0.4687], ["Ga", 0.0, 0.0, 0.4687], ["Ga", 0.1667, 0.3333, 0.4687], ["Ga", 0.3333, 0.6667, 0.4687], ["Ga", 0.3333, 0.1667, 0.4687], ["Ga", 0.5, 0.5, 0.4687], ["Ga", 0.6667, 0.8333, 0.4687], ["Ga", 0.5, 0.0, 0.4687], ["Ga", 0.6667, 0.3333, 0.4687], ["Ga", 0.8333, 0.6667, 0.4687], ["Ga", 0.8333, 0.1667, 0.4687], ["N", 0.1667, 0.6667, 0.4556], ["N", 0.3333, 1.0, 0.4556], ["N", 0.1667, 0.1667, 0.4556], ["N", 0.3333, 0.5, 0.4556], ["N", 0.5, 0.8333, 0.4556], ["N", 0.5, 0.3333, 0.4556], ["N", 0.6667, 0.6667, 0.4556], ["N", 0.8333, 1.0, 0.4556], ["N", 0.6667, 0.1667, 0.4556], ["N", 0.8333, 0.5, 0.4556], ["N", 0.0, 0.8333, 0.4556], ["N", 1.0, 0.3333, 0.4556], ["Ga", 0.1667, 0.6667, 0.4155], ["Ga", 0.3333, 1.0, 0.4155], ["Ga", 0.1667, 0.1667, 0.4155], ["Ga", 0.3333, 0.5, 0.4155], ["Ga", 0.5, 0.8333, 0.4155], ["Ga", 0.5, 0.3333, 0.4155], ["Ga", 0.6667, 0.6667, 0.4155], ["Ga", 0.8333, 1.0, 0.4155], ["Ga", 0.6667, 0.1667, 0.4155], ["Ga", 0.8333, 0.5, 0.4155], ["Ga", 0.0, 0.8333, 0.4155], ["Ga", 1.0, 0.3333, 0.4155], ["N", 0.0, 0.5, 0.4023], ["N", 0.1667, 0.8333, 0.4023], ["N", 0.0, 0.0, 0.4023], ["N", 0.1667, 0.3333, 0.4023], ["N", 0.3333, 0.6667, 0.4023], ["N", 0.3333, 0.1667, 0.4023], ["N", 0.5, 0.5, 0.4023], ["N", 0.6667, 0.8333, 0.4023], ["N", 0.5, 0.0, 0.4023], ["N", 0.6667, 0.3333, 0.4023], ["N", 0.8333, 0.6667, 0.4023], ["N", 0.8333, 0.1667, 0.4023], ["Ga", 0.0, 0.5, 0.3622], ["Ga", 0.1667, 0.8333, 0.3622], ["Ga", 0.0, 0.0, 0.3622], ["Ga", 0.1667, 0.3333, 0.3622], ["Ga", 0.3333, 0.6667, 0.3622], ["Ga", 0.3333, 0.1667, 0.3622], ["Ga", 0.5, 0.5, 0.3622], ["Ga", 0.6667, 0.8333, 0.3622], ["Ga", 0.5, 0.0, 0.3622], ["Ga", 0.6667, 0.3333, 0.3622], ["Ga", 0.8333, 0.6667, 0.3622], ["Ga", 0.8333, 0.1667, 0.3622], ["N", 0.1667, 0.6667, 0.3491], ["N", 0.3333, 1.0, 0.3491], ["N", 0.1667, 0.1667, 0.3491], ["N", 0.3333, 0.5, 0.3491], ["N", 0.5, 0.8333, 0.3491], ["N", 0.5, 0.3333, 0.3491], ["N", 0.6667, 0.6667, 0.3491], ["N", 0.8333, 1.0, 0.3491], ["N", 0.6667, 0.1667, 0.3491], ["N", 0.8333, 0.5, 0.3491], ["N", 0.0, 0.8333, 0.3491], ["N", 1.0, 0.3333, 0.3491], ["H", 0.3333, 1.0, 0.3282], ["H", 0.1667, 0.1667, 0.3282], ["H", 0.3333, 0.5, 0.3282], ["H", 0.5, 0.8333, 0.3282], ["H", 0.6667, 0.6667, 0.3282], ["H", 0.6667, 0.1667, 0.3282], ["H", 0.8333, 0.5, 0.3282], ["H", 0.0, 0.8333, 0.3282], ["H", 1.0, 0.3333, 0.3282], ["Ga", 0.0014, 0.5006, 0.0004], ["Ga", 0.1651, 0.832, 0.9994], ["Ga", 0.0035, 0.0006, 0.9998], ["Ga", 0.1688, 0.3395, 0.9986], ["Ga", 0.3386, 0.6716, 0.9995], ["Ga", 0.3287, 0.1666, 0.002], ["Ga", 0.5025, 0.5007, 0.002], ["Ga", 0.6699, 0.8319, 0.0028], ["Ga", 0.5039, 0.9992, 0.999], ["Ga", 0.6581, 0.3247, 0.9999], ["Ga", 0.8371, 0.6672, 0.0007], ["Ga", 0.836, 0.17, 0.9982], ["N", 0.1703, 0.6685, 0.0131], ["N", 0.3348, 0.0003, 0.0117], ["N", 0.1643, 0.1707, 0.0133], ["N", 0.3366, 0.5041, 0.0127], ["N", 0.5029, 0.8348, 0.0141], ["N", 0.4969, 0.3309, 0.0143], ["N", 0.6705, 0.6648, 0.0145], ["N", 0.8376, 0.0029, 0.0123], ["N", 0.6675, 0.1652, 0.0131], ["N", 0.829, 0.4944, 0.012], ["N", 0.002, 0.8342, 0.0138], ["N", 0.0023, 0.3351, 0.0129], ["Ga", 0.1676, 0.6672, 0.0529], ["Ga", 0.3339, 0.9995, 0.0526], ["Ga", 0.1657, 0.1676, 0.0532], ["Ga", 0.3332, 0.5007, 0.0529], ["Ga", 0.4997, 0.8335, 0.0535], ["Ga", 0.5001, 0.3331, 0.0538], ["Ga", 0.6675, 0.6663, 0.0539], ["Ga", 0.8347, 0.0015, 0.0527], ["Ga", 0.667, 0.1662, 0.0528], ["Ga", 0.8324, 0.4988, 0.0527], ["Ga", 0.0005, 0.8337, 0.0533], ["Ga", 0.0003, 0.3332, 0.0527], ["N", 0.0, 0.5, 0.0664], ["N", 0.1667, 0.8333, 0.0664], ["N", 0.0, 0.0, 0.0664], ["N", 0.1667, 0.3333, 0.0664], ["N", 0.3333, 0.6667, 0.0664], ["N", 0.3333, 0.1667, 0.0664], ["N", 0.5, 0.5, 0.0664], ["N", 0.6667, 0.8333, 0.0664], ["N", 0.5, 0.0, 0.0664], ["N", 0.6667, 0.3333, 0.0664], ["N", 0.8333, 0.6667, 0.0664], ["N", 0.8333, 0.1667, 0.0664], ["Ga", 0.0, 0.5, 0.1065], ["Ga", 0.1667, 0.8333, 0.1065], ["Ga", 0.0, 0.0, 0.1065], ["Ga", 0.1667, 0.3333, 0.1065], ["Ga", 0.3333, 0.6667, 0.1065], ["Ga", 0.3333, 0.1667, 0.1065], ["Ga", 0.5, 0.5, 0.1065], ["Ga", 0.6667, 0.8333, 0.1065], ["Ga", 0.5, 0.0, 0.1065], ["Ga", 0.6667, 0.3333, 0.1065], ["Ga", 0.8333, 0.6667, 0.1065], ["Ga", 0.8333, 0.1667, 0.1065], ["N", 0.1667, 0.6667, 0.1196], ["N", 0.3333, 1.0, 0.1196], ["N", 0.1667, 0.1667, 0.1196], ["N", 0.3333, 0.5, 0.1196], ["N", 0.5, 0.8333, 0.1196], ["N", 0.5, 0.3333, 0.1196], ["N", 0.6667, 0.6667, 0.1196], ["N", 0.8333, 1.0, 0.1196], ["N", 0.6667, 0.1667, 0.1196], ["N", 0.8333, 0.5, 0.1196], ["N", 0.0, 0.8333, 0.1196], ["N", 1.0, 0.3333, 0.1196], ["Ga", 0.1667, 0.6667, 0.1597], ["Ga", 0.3333, 1.0, 0.1597], ["Ga", 0.1667, 0.1667, 0.1597], ["Ga", 0.3333, 0.5, 0.1597], ["Ga", 0.5, 0.8333, 0.1597], ["Ga", 0.5, 0.3333, 0.1597], ["Ga", 0.6667, 0.6667, 0.1597], ["Ga", 0.8333, 1.0, 0.1597], ["Ga", 0.6667, 0.1667, 0.1597], ["Ga", 0.8333, 0.5, 0.1597], ["Ga", 0.0, 0.8333, 0.1597], ["Ga", 1.0, 0.3333, 0.1597], ["N", 0.0, 0.5, 0.1728], ["N", 0.1667, 0.8333, 0.1728], ["N", 0.0, 0.0, 0.1728], ["N", 0.1667, 0.3333, 0.1728], ["N", 0.3333, 0.6667, 0.1728], ["N", 0.3333, 0.1667, 0.1728], ["N", 0.5, 0.5, 0.1728], ["N", 0.6667, 0.8333, 0.1728], ["N", 0.5, 0.0, 0.1728], ["N", 0.6667, 0.3333, 0.1728], ["N", 0.8333, 0.6667, 0.1728], ["N", 0.8333, 0.1667, 0.1728], ["Ga", 0.0, 0.5, 0.213], ["Ga", 0.1667, 0.8333, 0.213], ["Ga", 0.0, 0.0, 0.213], ["Ga", 0.1667, 0.3333, 0.213], ["Ga", 0.3333, 0.6667, 0.213], ["Ga", 0.3333, 0.1667, 0.213], ["Ga", 0.5, 0.5, 0.213], ["Ga", 0.6667, 0.8333, 0.213], ["Ga", 0.5, 0.0, 0.213], ["Ga", 0.6667, 0.3333, 0.213], ["Ga", 0.8333, 0.6667, 0.213], ["Ga", 0.8333, 0.1667, 0.213], ["N", 0.1667, 0.6667, 0.2261], ["N", 0.3333, 1.0, 0.2261], ["N", 0.1667, 0.1667, 0.2261], ["N", 0.3333, 0.5, 0.2261], ["N", 0.5, 0.8333, 0.2261], ["N", 0.5, 0.3333, 0.2261], ["N", 0.6667, 0.6667, 0.2261], ["N", 0.8333, 1.0, 0.2261], ["N", 0.6667, 0.1667, 0.2261], ["N", 0.8333, 0.5, 0.2261], ["N", 0.0, 0.8333, 0.2261], ["N", 1.0, 0.3333, 0.2261], ["H", 0.3333, 1.0, 0.247], ["H", 0.1667, 0.1667, 0.247], ["H", 0.3333, 0.5, 0.247], ["H", 0.5, 0.8333, 0.247], ["H", 0.6667, 0.6667, 0.247], ["H", 0.6667, 0.1667, 0.247], ["H", 0.8333, 0.5, 0.247], ["H", 0.0, 0.8333, 0.247], ["H", 1.0, 0.3333, 0.247], ["Ge", 0.7181, 0.985, 0.7223], ["Sc", 0.4114, 0.162, 0.6967], ["O", 0.3262, 0.2293, 0.7282], ["O", 0.6394, 0.4666, 0.8119], ["O", 0.653, 0.3222, 0.6118], ["O", 0.3133, 0.2019, 0.9641], ["O", 0.5287, 0.4885, 0.9646], ["O", 0.0561, 0.7255, 0.6999], ["O", 0.7051, 0.1086, 0.8429], ["O", 0.9259, 0.8552, 0.6704], ["O", 0.0304, 0.5366, 0.9637], ["Ge", 0.9334, 0.0977, 0.7715], ["O", 0.0994, 0.1192, 0.7635], ["Sc", 0.894, 0.5562, 0.7412], ["O", 0.8869, 0.5302, 0.6559], ["O", 0.3771, 0.2164, 0.918], ["Sc", 0.6833, 0.657, 0.9385], ["O", 0.8626, 0.1887, 0.6133], ["O", 0.6354, 0.6408, 0.6573], ["O", 0.0915, 0.1871, 0.9207], ["O", 0.7903, 0.6313, 0.7117], ["O", 0.6537, 0.7976, 0.9659], ["Ge", 0.2414, 0.8416, 0.7014], ["O", 0.6392, 0.2042, 0.6567], ["O", 0.5303, 0.9849, 0.9617], ["Sc", 0.2064, 0.7074, 0.937], ["O", 0.8507, 0.6834, 0.963], ["Ge", 0.5172, 0.2982, 0.8941], ["Sc", 0.044, 0.5237, 0.6847], ["O", 0.2794, 0.7059, 0.7046], ["Sc", 0.741, 0.2481, 0.6954], ["Sc", 0.3213, 0.3411, 0.638], ["Ge", 0.4022, 0.6322, 0.8977], ["O", 0.6546, 0.0315, 0.7891], ["O", 0.0855, 0.2047, 0.6561], ["Sc", 0.6877, 0.1861, 0.7667], ["O", 0.2767, 0.4479, 0.7529], ["O", 0.6508, 0.8232, 0.8241], ["Ge", 0.9419, 0.4907, 0.932], ["Sc", 0.8411, 0.0024, 0.9059], ["O", 0.3595, 0.1941, 0.6126], ["O", 0.0066, 0.6682, 0.9209], ["O", 0.5014, 0.3523, 0.8619], ["O", 0.3046, 0.4521, 0.9056], ["O", 0.0817, 0.4711, 0.9172], ["O", 0.153, 0.6673, 0.6535], ["Ge", 0.1783, 0.1042, 0.9377], ["O", 0.9959, 0.8874, 0.7318], ["O", 0.6479, 0.0996, 0.7275], ["O", 0.8333, 0.1061, 0.6963], ["O", 0.6604, 0.966, 0.9227], ["Sc", 0.0918, 0.4247, 0.746], ["O", 0.5357, 0.6967, 0.9227], ["Ge", 0.0157, 0.6465, 0.6301], ["O", 0.1601, 0.802, 0.6129], ["Sc", 0.4372, 0.6705, 0.6926], ["Sc", 0.6271, 0.5035, 0.6879], ["O", 0.4809, 0.7818, 0.6572], ["O", 0.4702, 0.505, 0.7084], ["O", 0.3433, 0.9554, 0.6744], ["Sc", 0.8077, 0.7883, 0.6378], ["O", 0.8788, 0.6853, 0.6139], ["O", 0.4836, 0.6522, 0.8662], ["O", 0.8861, 0.4236, 0.7129], ["Ge", 0.6004, 0.3768, 0.7808], ["O", 0.8546, 0.8251, 0.9225], ["O", 0.3646, 0.6872, 0.6124], ["O", 0.1123, 0.3909, 0.7041], ["O", 0.4698, 0.0217, 0.6162], ["O", 0.9277, 0.3173, 0.6673], ["O", 0.1592, 0.3037, 0.6092], ["O", 0.6019, 0.8238, 0.7103], ["O", 0.8383, 0.1936, 0.9616], ["O", 0.4341, 0.2641, 0.6596], ["O", 0.8085, 0.9673, 0.7497], ["O", 0.6527, 0.7915, 0.6141], ["Ge", 0.5052, 0.1924, 0.632], ["O", 0.537, 0.4618, 0.7605], ["Ge", 0.1583, 0.3706, 0.9275], ["O", 0.3622, 0.712, 0.9614], ["O", 0.1967, 0.3829, 0.962], ["Ge", 0.6601, 0.7496, 0.8554], ["Ge", 0.1409, 0.0672, 0.732], ["O", 0.0864, 0.1241, 0.7034], ["Ge", 0.4871, 0.3294, 0.9477], ["O", 0.9021, 0.0627, 0.8067], ["Ge", 0.0043, 0.1682, 0.6241], ["Ge", 0.393, 0.4077, 0.7389], ["Ge", 0.7266, 0.0038, 0.8179], ["Ge", 0.4895, 0.6528, 0.6341], ["O", 0.5883, 0.2644, 0.9635], ["O", 0.581, 0.1794, 0.8921], ["O", 0.3598, 0.5137, 0.6574], ["Sc", 0.8237, 0.3397, 0.6356], ["O", 0.5997, 0.3166, 0.7037], ["O", 0.9234, 0.2479, 0.7624], ["O", 0.3309, 0.7366, 0.9057], ["O", 0.7808, 0.3671, 0.9242], ["O", 0.1517, 0.8259, 0.9617], ["O", 0.1378, 0.955, 0.9189], ["Sc", 0.3422, 0.8288, 0.6396], ["Ge", 0.5407, 0.8367, 0.9463], ["Ge", 0.7337, 0.2178, 0.871], ["O", 0.7738, 0.8972, 0.8735], ["O", 0.7649, 0.411, 0.7673], ["Ge", 0.9346, 0.7914, 0.7018], ["O", 0.9664, 0.0003, 0.6133], ["O", 0.9827, 0.4947, 0.6101], ["Sc", 0.6919, 0.1613, 0.9364], ["O", 0.4691, 0.4995, 0.6126], ["O", 0.2619, 0.989, 0.7213], ["O", 0.7278, 0.6332, 0.8568], ["O", 0.5222, 0.1984, 0.7797], ["O", 0.0376, 0.9938, 0.9624], ["Ge", 0.0164, 0.2237, 0.6886], ["O", 0.8316, 0.1862, 0.8949], ["Ge", 0.9981, 0.8159, 0.9402], ["O", 0.7704, 0.3853, 0.8571], ["O", 0.593, 0.4425, 0.918], ["O", 0.0679, 0.5814, 0.7526], ["Ge", 0.6676, 0.4603, 0.8463]]}, "definitions": "The barrier for holes is the channel's valence edge less the insulator's, and that for electrons is the insulator's conduction edge less the channel's. By our own rule, the glass's valence edge passes over one filled level for every 20 anions, which in oxides usually puts it 0.2 to 0.7 eV under the highest, and with nitrogen can put it further. Its conduction edge passes over up to as many empty levels that are spread over fewer than ten atoms.", "run_times": ["r²SCAN and HSE06 on the channel's crystal (4 atoms): 11 s on 16 vCPUs (Intel Xeon).", "melt, quench and vibrations of the glass with PET-MAD, 6 runs (112 atoms): 1,187 to 1,273 s each on 4 vCPUs (Intel Xeon).", "r²SCAN relaxation of the glass in the DFT code, 6 runs (112 atoms): 120 to 561 s each on 16 vCPUs (AMD EPYC).", "levels of the glass in the DFT code, once with HSE06 and twice with dielectric-dependent PBE0, 6 runs (112 atoms): 342 to 912 s each on 16 vCPUs (AMD EPYC, Intel Xeon).", "melt and quench of the insulator on the channel with PET-MAD, 10 runs (289 atoms): 806 to 1,917 s each on 16 vCPUs (AMD EPYC, Intel Xeon).", "r²SCAN relaxation of the stack in the DFT code, 10 runs (379 atoms): 399 to 1,621 s each on 16 vCPUs (AMD EPYC, Intel Xeon)."]}